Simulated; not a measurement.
{"formula": "MgFeF4", "space_group": "Cmmm", "property": "band gap", "method": {"name": "HSE06, without phonons or spin–orbit coupling", "program": "dft", "known_error": "In our tests on 44 magnetic insulators of 3d metals, HSE06 missed the measured gap, mostly an edge of absorption, by 0.7 eV on average, and was usually too wide."}, "notes": ["Whether the gap is direct is judged in the zone of the magnetic cell, which is twice as large as the crystal's primitive cell and folds its bands.", "Excitations within a partly filled d shell can absorb light far below this gap.", "The remaining notes are on the crystal's structure and ground state.", "r²SCAN+U can choose the wrong magnetic order, or give one to a crystal that really has none."], "caution": "The crystal's structure or ground state is in some doubt; see the notes after the results.", "structure": {"cell": {"a": 6.608, "b": 6.663, "c": 3.155}, "sites": [["Mg", "2a", 0, 0, 0], ["Fe", "2c", 0.5, 0, 0.5], ["F", "4h", 0.1928, 0, 0.5], ["F", "4i", 0, 0.2935, 0]], "relaxed_in": "r²SCAN+U (U = 2.5 eV on Fe)", "starting_structure": "a calculated one from the Open Quantum Materials Database"}, "values": {"band_gap_eV": 3.88, "gap_type": "indirect", "least_direct_gap_eV": 4.06, "sizes_of_the_largest_moments_within_atomic_spheres_μB": {"Fe": 3.48}}, "ground_state": {"method": "r²SCAN+U", "program": "dft", "energy_above_hull_meV_per_atom": 13, "band_gap_eV": 3.26, "magnetic_order": "antiferromagnetic", "kind_of_order_is_decided_in_this_method": false}, "notes_on_the_results": {"notes": ["The remaining notes are on the crystal's structure and ground state.", "The magnetic order is undecided, since the lowest states are too close to rank with confidence.", "The gap depends on the order: in r²SCAN+U and on the same k-points, another state, with a net moment of 4.0 μB per formula unit, has a gap that is 0.19 eV narrower."]}, "run_times": {"this_property": ["HSE06 single point with band energies (12 atoms, 32 k-points, bands at 5 k-points, spin-polarised): 24 s on 16 vCPUs (AMD EPYC)."]}}